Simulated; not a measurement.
{"formula": "Mg4AuGe", "space_group": "P4/mmm", "property": "optical response and colour of a metal", "method": {"name": "r²SCAN", "program": "dft", "known_error": "In our tests on 21 metals, its reflectance near 633 nm missed the measured one by 4 percentage points in the median, but by 19 to 28 in copper, TiN and AuAl₂, and in an earlier test by 38 in VN."}, "notes": ["The spectrum is that of independent particles, without local fields or spin–orbit coupling. The free electrons' damping isn't calculated, but taken as 0.1 eV. The transitions between bands are smeared by 0.1 eV, and their lifetimes, which would smooth peaks and dips, are left out.", "A reflectance is a flat surface's at normal incidence, and the colour is that of its mirror reflection in daylight. They and ε are means over polarisations. The film is free-standing and has that mean ε, and the sunlight is AM1.5G. The sphere is far smaller than the wavelength, and a value for a range is a mean over photon energy. The dip is the lowest clear local minimum from 390 to 750 nm, and its place is only rough.", "The lowest plasmon is taken as the first energy at which ε₁ rises through zero with an ε₂ under 2, or under 5 if that zero is sharp. The strongest peak of energy loss can lie far higher. Over 8 eV ε₁ often grazes zero, so the plasmon can be many eV wide, and another zero could have counted. Its energy hasn't been tested against measurement."], "values": {"unscreened_plasma_energy_of_free_electrons_eV": 5.14, "polarisation_of_plasmon_and_onset": "none, as they are those of the mean ε", "lowest_plasmon_eV": 11.21, "interband_onset_eV": null, "reflectance_percent": {"450 nm": 45, "550 nm": 38, "633 nm": 46, "650 nm": 50}, "permittivity_at_633_nm": {"ε1": -2.4, "ε2": 7.7}, "dip_in_reflectance": {"wavelength_nm": 560, "reflectance_percent": 37}, "interband_ε2": {"0.5 eV": 30, "0.75 eV": 34, "1 eV": 33, "1.25 eV": 21, "1.5 eV": 14, "2 eV": 7.5, "3 eV": 11, "5 eV": 4.2}, "plasmonic_quality_−ε1/ε2_at_633_nm": 0.31, "colour_CIELAB": {"L*": 70, "a*": 4, "b*": -4, "C*": 6}, "sunlight_absorbed_by_an_opaque_piece_percent": 40, "daylight_through_a_10_nm_film_percent": 42, "width_of_hyperbolic_range_eV": 0.0, "absorption_of_a_small_sphere_in_water_um2_per_um3": {"400 to 700 nm": 21, "700 to 1350 nm": 6.5}, "mean_interband_ε2_from_800_to_2500_nm": 27}, "structure": {"cell": {"a": 4.493, "c": 6.456}, "sites": [["Mg", "4i", 0, 0.5, 0.2478], ["Au", "1a", 0, 0, 0], ["Ge", "1d", 0.5, 0.5, 0.5]], "relaxed_in": "r²SCAN", "starting_structure": "a calculated one from the Alexandria database"}, "ground_state": {"method": "r²SCAN", "program": "dft", "energy_above_hull_meV_per_atom": 66, "magnetic_order": "none"}, "notes_on_the_results": {"notes": ["The free electrons' plasma energy is 5.14 eV (5.1 across c and 5.2 along c). The mean ε₁ first rises through zero at 2.10 eV, but with an ε₂ of 8.2 that is too damped to count as a plasmon. The lowest zero that is sharp, or has little loss, is the plasmon at 11.21 eV.", "Up to 8 eV, the mean ε₂ of the transitions between bands has local peaks of 36 at 0.8 eV and 19 at 3.3 eV. It is already over 1 at 0.3 eV, the lowest energy that is looked at, so no onset is given. A clear window, in which it stays under 1 just above the plasmon, is looked for only where the plasmon lies under 5 eV.", "Between 0.5 and 5 eV, a small sphere of it in water absorbs with its most prominent peak at 1.92 eV, where its cross-section for each volume is 27 μm² per μm³ and ε is −3.3 + 7.0i for the polarisation that absorbs most. By 5 eV that cross-section has risen further, to 126. The sphere's plasmon needs ε₁ near −3.5 and a small ε₂.", "From 2.39 eV to 3.26 eV, ε₁ is negative for one polarisation and positive for another. But to count as hyperbolic it has to be larger in size than ε₂ in both, and no such range is 0.05 eV wide. Within that stretch it comes nearest at 2.85 eV, where ε is 3.2 + 9.7i across c and −3.0 + 9.4i along c."]}, "run_times": {"this_property": ["r²SCAN single point with independent-particle optics (6 atoms, 490 k-points, 245-point k-mesh for the optics, 76 bands, k·p interpolation between the k-points): 43 s on 4 vCPUs (AMD EPYC)."]}}